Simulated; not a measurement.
{"formula": "ScNbPt2Sn2", "space_group": "Pmn2_1", "property": "relaxed structure and formation energy", "method": {"name": "r²SCAN", "program": "dft", "known_error": "On alloys and other crystals with few anions or none in our tests, it missed measured formation enthalpies by 0.05 eV per atom and volumes by 1.5% on average. Its competing phases and elements may have used any of our builds. Put on one zero, their energies agreed within 0.13 meV per atom in nine of ten, but about one magnetic run in fifty ended in another state."}, "notes": ["A learned potential took the relaxation's first steps, and DFT finished it. No distortion of lower symmetry was looked for, except any that an order of spins or orbitals brings, so the crystal may be unstable against one.", "The values with spin–orbit coupling rest on a further run, with no atom moved. All the others leave it out.", "The hull is built from a list of measured and predicted phases of these elements, in the same method. Most of those were relaxed by a learned potential and then loosely by DFT, which in a few left the potential's cell as it was.", "In our tests the cohesive energies of 22 transition metals missed by 0.4 eV per atom on average, and a compound carries its elements' errors in proportion.", "A label such as Pt1 counts that element's sites, in the structure's order.", "In an intermetallic compound, boride, carbide or silicide of a transition metal, the gap in r²SCAN can be too wide as well as too narrow."], "caution": "Some of these results are doubtful; see the notes after them.", "values": {"formation_energy_eV_per_atom": -0.943, "energy_above_hull_meV_per_atom": 14, "cohesive_energy_eV_per_atom": 5.67, "band_gap_eV": 0.61, "gap_is_direct": false, "least_direct_gap_eV": 0.98, "density_g_per_cm3": 10.18, "volume_Å3_per_atom": 20.82, "magnetic_order": "none", "formation_energy_with_spin_orbit_eV_per_atom": -0.938, "band_gap_with_spin_orbit_eV": 0.58, "least_direct_gap_with_spin_orbit_eV": 0.91, "dimensions_of_bonding": 3, "is_polar": true, "nearest_neighbours_Å": {"Nb–Pt": 2.6, "Pt–Sn": 2.69, "Sc–Pt": 2.75}, "neighbours": {"Sc": "4 Pt (2 at 2.75, 1 at 2.76 and 1 at 2.87 Å) and 6 Sn (3 at 3.12, 2 at 3.14 and 1 at 3.18 Å)", "Nb": "4 Pt (1 at 2.60, 1 at 2.69 and 2 at 2.70 Å) and 6 Sn (1 at 3.11, 2 at 3.17 and 3 at 3.18 Å)", "Pt1": "4 Sn (1 at 2.69, 2 at 2.73 and 1 at 2.75 Å), 3 Nb (1 at 2.69 and 2 at 2.70 Å) and 1 Sc at 2.87 Å", "Pt2": "1 Nb at 2.60 Å, 4 Sn (1 at 2.71, 2 at 2.72 and 1 at 2.78 Å) and 3 Sc (2 at 2.75 and 1 at 2.76 Å)", "Sn1": "4 Pt (2 at 2.72, 1 at 2.75 and 1 at 2.78 Å), 4 Sc (3 at 3.12 and 1 at 3.18 Å) and 2 Nb at 3.17 Å", "Sn2": "4 Pt (1 at 2.69, 1 at 2.71 and 2 at 2.73 Å), 4 Nb (1 at 3.11 and 3 at 3.18 Å) and 2 Sc at 3.14 Å"}, "lowest_mixture_of_other_formulas": [{"formula": "ScPtSn", "space_group": "F-43m", "share_of_atoms": 0.5, "formation_energy_eV_per_atom": -1.107, "structure_is_from": "OQMD"}, {"formula": "Nb4Pt5Sn5", "space_group": "I-4", "share_of_atoms": 0.449, "formation_energy_eV_per_atom": -0.611, "structure_is_from": "OQMD"}, {"formula": "Nb3Pt", "space_group": "Pm-3n", "share_of_atoms": 0.026, "formation_energy_eV_per_atom": -0.457, "structure_is_from": "the Materials Project"}, {"formula": "Nb3Sn", "space_group": "Pm-3n", "share_of_atoms": 0.026, "formation_energy_eV_per_atom": -0.226, "structure_is_from": "the Materials Project"}], "energy_above_that_mixture_meV_per_atom": -98}, "structure": {"cell": {"a": 4.45, "b": 8.914, "c": 6.298}, "sites": [["Sc", "2a", 0, 0.1229, 0], ["Nb", "2a", 0, 0.6254, 0.009], ["Pt", "2a", 0, 0.3842, 0.2664], ["Pt", "2a", 0, 0.865, 0.2437], ["Sn", "2a", 0, 0.1219, 0.4953], ["Sn", "2a", 0, 0.6292, 0.5146]], "relaxed_in": "r²SCAN", "before_relaxation": {"source": "a calculated one from the Open Quantum Materials Database", "space_group": "Pmn2_1", "cell": {"a": 4.464, "b": 8.943, "c": 6.318}, "sites": [["Sc", "2a", 0, 0.1234, 0], ["Nb", "2a", 0, 0.6259, 0.006], ["Pt", "2a", 0, 0.3833, 0.2632], ["Pt", "2a", 0, 0.8662, 0.2435], ["Sn", "2a", 0, 0.1219, 0.4951], ["Sn", "2a", 0, 0.6285, 0.5114]]}}, "notes_on_the_results": {"notes": ["With a gap as narrow as this crystal's, r²SCAN can put the wrong valley lowest, as it does in Ge.", "The formation energy is relative to hcp Sc (ferromagnetic in r²SCAN, unlike the real metal; the moments lower that metal by about 40 meV per Sc atom), bcc Nb, fcc Pt and grey Sn.", "The crystal lies 14 meV per atom above another structure of this formula, one from our own calculations in space group I-42d. That structure has a formation energy of −0.957 eV per atom and 20.8 Å³ per atom, and is listed with 12 atoms in its primitive cell. On its own mesh of k-points, that structure's gap is 1.1 eV in r²SCAN.", "The ScPtSn in the mixture lies 28 meV per atom below a measured form, which is in space group P-62c (COD 7222598).", "No moments survive from a start with parallel spins.", "The band gap is indirect, from the zone-boundary point k = (0, 0.5, 0) to the zone-boundary point k = (0.5, 0, 0). The least direct gap lies at Γ. Here k is in the reciprocal axes of the conventional cell."]}, "run_times": {"relaxation_and_ground_state": ["The learned potential PET-MAD, first guess at the structure, which DFT may not use (12 atoms): 13 s on 4 vCPUs (AMD EPYC).", "r²SCAN single point, 4 runs (12 atoms): from 14 s (48 k-points) to 35 s (192 k-points) on 4 vCPUs (AMD EPYC), summing to 96 s.", "r²SCAN relaxation (12 atoms, 80 k-points, 6 steps): 15 s on 16 vCPUs (AMD EPYC).", "r²SCAN single point with band energies (12 atoms, 96 k-points, bands at 127 k-points): 18 s on 16 vCPUs (AMD EPYC).", "r²SCAN single point with band energies, 2 runs (12 atoms, 96 k-points): 22 s (bands at 14 k-points) and 27 s (bands at 26 k-points) on 4 vCPUs (AMD EPYC).", "r²SCAN+SOC single point with band energies (12 atoms, 48 k-points, bands at 15 k-points): 18 s on 16 vCPUs (AMD EPYC).", "Together these used 24 vCPU-minutes."]}}